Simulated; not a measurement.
{"formula": "Sr3Cu2O5", "space_group": "Immm", "property": "band gap and magnetic moments under pressure", "method": {"name": "r²SCAN, from cells of slightly less and more volume with the shape and atoms relaxed, at 0 K", "program": "dft", "known_error": "In our tests of r²SCAN on nine mostly stiff crystals without moments, the gap's dE/d ln V was on average 1.0 eV from the measured one and its dE/dP 7 meV per GPa, though a soft crystal's error per GPa can be many times that, and those tests say nothing of a magnet's slopes."}, "notes": ["The remaining notes are on the crystal's structure and ground state.", "r²SCAN can choose the wrong magnetic order, or give one to a crystal that really has none."], "caution": "Some of these results are doubtful; see the notes after them.", "values": {"gap_slope_with_pressure_meV_per_GPa": 1.7, "gap_slope_with_log_volume_eV": -0.19, "least_direct_gap_slope_with_log_volume_eV": -0.31, "log_moment_slope_with_log_volume": 0.17, "hydrostatic_bulk_modulus_GPa": 110}, "structure": {"cell": {"a": 3.483, "b": 3.918, "c": 20.451}, "sites": [["Sr", "2a", 0, 0, 0], ["Sr", "4i", 0, 0, 0.186], ["Cu", "4i", 0, 0, 0.4043], ["O", "2c", 0.5, 0.5, 0], ["O", "4i", 0, 0, 0.309], ["O", "4j", 0.5, 0, 0.0954]], "relaxed_in": "r²SCAN", "starting_structure": "a calculated one, made by putting other elements into a structure from the Materials Project or the Crystallography Open Database and relaxing it with the learned potential PET-OMat"}, "ground_state": {"method": "r²SCAN", "program": "dft", "energy_above_hull_meV_per_atom": 3, "band_gap_eV": 0.94, "magnetic_order": "antiferromagnetic"}, "notes_on_the_results": {"notes": ["With 2% less and more volume (steps of 0.02 in ln V), and the shape and atoms relaxed, in the same magnetic order, the pressure changes by +2.30 and −2.11 GPa, which is a bulk modulus of 110 GPa. Each 1% of volume changes a by 0.49%, b by 0.26% and c by 0.25%.", "The r²SCAN gap changes by +3 meV when squeezed and by −4 meV when stretched, so dE/d ln V is −0.19 eV and dE/dP is 1.7 meV per GPa.", "The least direct gap changes by +6 meV when squeezed and by −7 meV when stretched, so its dE/d ln V is −0.31 eV and its dE/dP is 2.8 meV per GPa.", "The integral of the spin density's size, which is 0.14 μB per atom, changes by −0.35% when squeezed and by +0.32% when stretched, so d ln m/d ln V is 0.17.", "A slope of under 1 eV in the volume is within the method's error, so even its sign is unsure.", "The remaining notes are on the crystal's structure and ground state.", "Without a U, the gap in r²SCAN of a compound with moments on an open d shell can be several times too narrow."]}, "run_times": {"this_property": ["r²SCAN relaxation in a fixed cell, 7 runs (20 atoms, 162 k-points, spin-polarised): from 27 s (1 step) to 3.6 min (5 steps) on 16 vCPUs, summing to 9.6 min.", "r²SCAN single point with band energies, 3 runs (20 atoms, 162 k-points, bands at 49 k-points, spin-polarised): 18 to 53 s each on 16 vCPUs, summing to 1.9 min.", "Together these used 3.1 vCPU-hours."]}}